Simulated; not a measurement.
{"formula": "HfOS", "space_group": "P4/nmm", "property": "band gap", "method": {"name": "HSE06, without phonons or spin–orbit coupling, but for the values that name the coupling", "program": "dft", "known_error": "In our tests on 150 semiconductors to which it gave 1 to 4 eV, HSE06 missed the measured gap by 0.3 eV on average, and was up to about 1 eV too narrow in ionic ones."}, "notes": ["The change that spin–orbit coupling makes to the gap is from HSE06 made self-consistent with it.", "In our tests on 16 gaps under 4 eV, HSE06 with the coupling was 0.2 eV narrower than measured on average, and it can be 1 eV narrower in an ionic crystal."], "structure": {"origin_choice": 2, "cell": {"a": 3.568, "c": 6.355}, "sites": [["Hf", "2c", 0.25, 0.25, 0.1962], ["O", "2a", 0.75, 0.25, 0], ["S", "2c", 0.25, 0.25, 0.6291]], "relaxed_in": "r²SCAN", "starting_structure": "a calculated one from the Materials Project"}, "values": {"band_gap_eV": 1.99, "gap_type": "direct", "valence_top_at": "Γ", "conduction_bottom_at": "Γ", "least_direct_gap_eV": 1.99, "band_gap_with_spin_orbit_eV": 1.87, "least_direct_gap_with_spin_orbit_eV": 1.87}, "ground_state": {"method": "r²SCAN", "program": "dft", "energy_above_hull_meV_per_atom": 56, "band_gap_eV": 1.52, "band_gap_with_spin_orbit_eV": 1.42, "magnetic_order": "none"}, "notes_on_the_results": {"notes": ["The remaining notes are on the crystal's structure and ground state.", "The crystal lies 56 meV per atom above another structure of this formula, one from the Materials Project in space group P2_13."]}, "run_times": {"this_property": ["HSE06 single point, 2 runs (6 atoms): 7 s (75 k-points) and 10 s (128 k-points) on 16 vCPUs (AMD EPYC).", "HSE06+SOC single point (6 atoms, 75 k-points): 28 s on 16 vCPUs (AMD EPYC).", "Together these used 12 vCPU-minutes."]}}